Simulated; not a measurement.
{"formula": "C8H10O4", "space_group": "P-1", "property": "electric field gradients and quadrupole couplings", "method": {"name": "r²SCAN+rVV10", "program": "dft", "known_error": "In our tests on 74 crystals, 83 quadrupole couplings of various elements lay typically 10% from the measured ones, and within 25% four times in five, though small ones can be far off."}, "notes": ["The gradients are for atoms at rest. Vzz is the tensor's principal value of largest size. A coupling is the size of eQVzz/h, for the isotope's tabulated quadrupole moment Q (Stone, IAEA, INDC(NDS)-0833, 2021). A site's number counts its element's sites in the structure's order.", "Our tests had no ²H. Where water or a CH₃, NH₃ or NH₄ group turns, a measured coupling is an average, and can be far smaller.", "The remaining notes are on the crystal's structure and ground state.", "In a crystal of molecules, the gap in r²SCAN+rVV10 was typically 35 to 45% narrower than by G₀W₀ in our tests."], "caution": "Some of these results are doubtful; see the notes after them.", "structure": {"cell": {"a": 5.466, "b": 5.636, "c": 6.57, "alpha": 93.48, "beta": 105.11, "gamma": 95.67}, "sites": [["C", "2i", 0.0652, 0.1536, 0.2718], ["C", "2i", 0.1709, 0.9282, 0.3213], ["C", "2i", 0.3112, 0.6861, 0.8926], ["C", "2i", 0.4053, 0.9039, 0.4444], ["H", "2i", 0.0446, 0.7669, 0.2515], ["H", "2i", 0.2271, 0.5793, 0.9958], ["H", "2i", 0.3021, 0.5782, 0.7466], ["H", "2i", 0.4531, 0.7231, 0.4623], ["H", "2i", 0.5068, 0.7572, 0.9736], ["O", "2i", 0.1724, 0.3566, 0.3223], ["O", "2i", 0.1796, 0.8928, 0.8446]], "relaxed_in": "r²SCAN+rVV10", "starting_structure": "a measured one from the Crystallography Open Database"}, "values": {"sites": {"C1": {"Vzz_1e21_V_per_m2": -3.4, "asymmetry": 0.86}, "C2": {"Vzz_1e21_V_per_m2": 2.59, "asymmetry": 0.73}, "C3": {"Vzz_1e21_V_per_m2": 4.9, "asymmetry": 0.05}, "C4": {"Vzz_1e21_V_per_m2": 4.13, "asymmetry": 0.28}, "H1": {"Vzz_1e21_V_per_m2": 2.84, "asymmetry": 0.05, "isotope": "2H", "quadrupole_coupling_size_MHz": 0.196, "highest_NQR_line_MHz": 0.15}, "H2": {"Vzz_1e21_V_per_m2": 2.69, "asymmetry": 0.1, "isotope": "2H", "quadrupole_coupling_size_MHz": 0.186, "highest_NQR_line_MHz": 0.144}, "H3": {"Vzz_1e21_V_per_m2": 2.7, "asymmetry": 0.1, "isotope": "2H", "quadrupole_coupling_size_MHz": 0.186, "highest_NQR_line_MHz": 0.144}, "H4": {"Vzz_1e21_V_per_m2": 2.76, "asymmetry": 0.01, "isotope": "2H", "quadrupole_coupling_size_MHz": 0.191, "highest_NQR_line_MHz": 0.144}, "H5": {"Vzz_1e21_V_per_m2": 2.76, "asymmetry": 0.1, "isotope": "2H", "quadrupole_coupling_size_MHz": 0.191, "highest_NQR_line_MHz": 0.148}, "O1": {"Vzz_1e21_V_per_m2": -14.8, "asymmetry": 0.06, "Vzz_axis": "at 90° to its shortest bond (to C)", "isotope": "17O", "quadrupole_coupling_size_MHz": 9.17, "highest_NQR_line_MHz": 2.75}, "O2": {"Vzz_1e21_V_per_m2": 15.3, "asymmetry": 0.39, "Vzz_axis": "at 35° to its shortest bond (to C)", "isotope": "17O", "quadrupole_coupling_size_MHz": 9.47, "highest_NQR_line_MHz": 2.76}}}, "ground_state": {"method": "r²SCAN+rVV10", "program": "dft", "energy_above_hull_meV_per_atom": 245, "magnetic_order": "none"}, "notes_on_the_results": {"notes": ["By Löwdin's projections, O1's p orbital along the axis of Vzz holds 1.81 electrons, and the two across it 1.48 each on average; O2's p orbital along the axis of Vzz holds 1.27 electrons, and the two across it 1.70 each on average. These counts move charge from anions to cations, so they compare only between sites with like neighbours, and to about 0.03 electron. In our tests such counts followed large changes of a gradient, but not always those of about 10%.", "Where the asymmetry is near 1, Vzz's sign and axis say little.", "The remaining notes are on the crystal's structure and ground state.", "Its volume ends 9% smaller than in the measured structure from which it began. The calculation leaves out thermal and zero-point expansion."]}, "run_times": {"this_property": ["r²SCAN+rVV10 single point with electric field gradients (22 atoms, 200 k-points): 12 s on 16 vCPUs (Intel Xeon).", "r²SCAN+rVV10 single point (22 atoms, 200 k-points): 9 s on 16 vCPUs (AMD EPYC).", "Together these used 5.6 vCPU-minutes."]}}